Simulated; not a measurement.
{"material": "Si₀.₂₁₈₇₅Ge₀.₇₈₁₂₅/Si₀.₃₄₃₇₅Ge₀.₆₅₆₂₅ on Ge(001)", "family": "junctions of silicon, germanium and tin", "design": {"substrate": "Ge", "face": "001", "first": "Si0.21875Ge0.78125", "second": "Si0.34375Ge0.65625"}, "junction": "Si₀.₂₁₈₇₅Ge₀.₇₈₁₂₅/Si₀.₃₄₃₇₅Ge₀.₆₅₆₂₅ on Ge(001)", "substrate": "Ge", "face": "001", "method": "VASP. Each layer is strained to the substrate's lattice and relaxed in r²SCAN+rVV10. Its band edges are HSE06's, plus the shift that spin–orbit coupling gives the valence edge in r²SCAN. A superlattice of the two, relaxed in r²SCAN, lines them up. An alloy's conduction edge is the centre of its lowest unfolded valley. Its valence edge comes from the centre of its cell's three top levels, split again by the standard three-band formula, with its parents' calculated splitting under this strain and the cell's own strength of spin–orbit coupling.", "check_against_measurements": {"summary": "Against 19 measured junctions on (001), the barrier for holes missed by 0.10 eV on average, which passed narrowly. Most were measured by only one laboratory each, 17 have pure silicon as one side, and only three differ in tin, by up to 10%. The four barriers for electrons all join silicon to alloys with at most 35% germanium, so those in germanium-rich or tin alloys are unchecked, as are junctions of germanium with its tin alloys, the (110) face and the gaps.", "properties": {"barrier for holes": {"bar": "met", "least_change_taken_as_resolved": "0.2 eV"}, "barrier for electrons": {"bar": "missed, with only four measured junctions against the six needed, though those were 0.05 eV off on average", "least_change_taken_as_resolved": "0.2 eV"}}}, "limits": "The atoms are at rest and the interfaces abrupt. Each layer is taken as coherent and uniform, whether or not it could be grown so. This method's gaps are mostly too small, by up to about 0.3 eV in cubic III–V compounds, 0.5 in cubic II–VI ones and 0.9 in ZnO, so it can close a narrow gap that is really open. Against the centre of the top levels in cells of 256 atoms, in r²SCAN without spin–orbit coupling, an alloy's valence edge was mostly within 0.04 eV, but up to 0.12 too low in alloys of very unlike anions, whose highest, partly localised level lay up to 0.18 above it. The small cell also mixes the valleys, so the conduction edge can lie 0.3 eV above the cell's lowest level, and is then uncertain by about 0.1.", "definition": "A barrier is the step in energy that a carrier meets in passing from the first layer into the second, as the mean of the superlattice's two interfaces. For electrons it is the second layer's conduction edge less the first's, and for holes the first layer's valence edge less the second's.", "barriers_eV": {"HSE06": {"electrons": -0.142, "holes": 0.05}, "HSE06 with spin–orbit coupling": {"electrons": -0.142, "holes": 0.067}}, "alignment_as_calculated": "of type II, with electrons in the second layer and holes in the first, whose edges lie 0.67 eV apart, though its smaller barrier is near enough to zero for the method's error to change the type", "first_layer": {"material": "Si0.21875Ge0.78125", "cell": "one special quasirandom structure of 32 atoms", "unstrained_a_by_Vegards_law_A": 5.602, "mean_strain_in_plane_percent": 0.86, "strain_along_growth_axis_percent": -0.77, "mean_tensile_stress_in_plane_GPa": 1.4, "mean_bond_lengths_A": {"Ge–Ge": 2.451, "Si–Ge": 2.41, "Si–Si": 2.38}, "band_gap_eV": {"HSE06": 0.864, "HSE06 with spin–orbit coupling": 0.813}, "HSE06_valleys_above_conduction_edge_eV": {"Δ": [0.16, 0.16, 0.0], "L": [0.11, 0.1, 0.1, 0.08], "X": [0.28, 0.3, 0.12], "Γ": [0.53]}, "splitting_of_top_two_valence_bands_from_its_parents_under_this_strain_eV": 0.085, "small_cells_own_highest_level_above_the_valence_edge_eV": 0.002, "structure_before_relaxing": {"cell_A": [[7.99, 0.0, 0.0], [0.0, 7.99, 0.0], [0.0, 0.0, 11.114]], "symbols": ["Ge", "Si", "Ge", "Si", "Ge", "Si", "Ge", "Si", "Ge", "Ge", "Si", "Ge", "Ge", "Ge", "Ge", "Ge", "Si", "Si", "Ge", "Ge", "Ge", "Ge", "Ge", "Ge", "Ge", "Ge", "Ge", "Ge", "Ge", "Ge", "Ge", "Ge"], "positions_A": [[0.0, 0.0, 0.695], [1.998, 0.0, 2.084], [1.998, 1.998, 3.473], [0.0, 1.998, 4.863], [0.0, 0.0, 6.252], [1.998, 0.0, 7.641], [1.998, 1.998, 9.031], [0.0, 1.998, 10.42], [0.0, 3.995, 0.695], [1.998, 3.995, 2.084], [1.998, 5.993, 3.473], [0.0, 5.993, 4.863], [0.0, 3.995, 6.252], [1.998, 3.995, 7.641], [1.998, 5.993, 9.031], [0.0, 5.993, 10.42], [3.995, 0.0, 0.695], [5.993, 0.0, 2.084], [5.993, 1.998, 3.473], [3.995, 1.998, 4.863], [3.995, 0.0, 6.252], [5.993, 0.0, 7.641], [5.993, 1.998, 9.031], [3.995, 1.998, 10.42], [3.995, 3.995, 0.695], [5.993, 3.995, 2.084], [5.993, 5.993, 3.473], [3.995, 5.993, 4.863], [3.995, 3.995, 6.252], [5.993, 3.995, 7.641], [5.993, 5.993, 9.031], [3.995, 5.993, 10.42]]}, "structure_after_relaxing": {"cell_A": [[7.99, 0.0, 0.0], [0.0, 7.99, 0.0], [0.0, 0.0, 11.118]], "symbols": ["Ge", "Si", "Ge", "Si", "Ge", "Si", "Ge", "Si", "Ge", "Ge", "Si", "Ge", "Ge", "Ge", "Ge", "Ge", "Si", "Si", "Ge", "Ge", "Ge", "Ge", "Ge", "Ge", "Ge", "Ge", "Ge", "Ge", "Ge", "Ge", "Ge", "Ge"], "positions_A": [[0.004, 0.022, 0.723], [2.015, -0.017, 2.085], [1.975, 1.966, 3.469], [0.005, 1.981, 4.851], [0.032, 0.024, 6.248], [1.989, 0.009, 7.644], [1.974, 1.962, 9.047], [0.008, 1.984, 10.436], [0.01, 3.972, 0.671], [1.989, 4.015, 2.107], [1.997, 6.024, 3.442], [0.03, 6.011, 4.829], [0.005, 3.972, 6.211], [1.993, 3.986, 7.649], [1.997, 6.027, 9.016], [0.004, 6.005, 10.428], [3.992, 0.001, 0.75], [5.975, 0.007, 2.064], [6.016, 1.96, 3.475], [3.991, 1.986, 4.859], [3.964, 0.002, 6.278], [6.002, 0.005, 7.638], [6.016, 1.989, 9.069], [3.986, 1.959, 10.459], [3.986, 3.994, 0.701], [6.002, 3.986, 2.084], [5.993, 6.027, 3.445], [3.964, 6.007, 4.836], [3.99, 3.995, 6.241], [5.997, 3.99, 7.643], [5.993, 6.001, 9.039], [3.991, 6.031, 10.451]]}}, "second_layer": {"material": "Si0.34375Ge0.65625", "cell": "one special quasirandom structure of 32 atoms", "unstrained_a_by_Vegards_law_A": 5.575, "mean_strain_in_plane_percent": 1.35, "strain_along_growth_axis_percent": -1.18, "mean_tensile_stress_in_plane_GPa": 2.2, "mean_bond_lengths_A": {"Ge–Ge": 2.452, "Si–Ge": 2.415, "Si–Si": 2.376}, "band_gap_eV": {"HSE06": 0.772, "HSE06 with spin–orbit coupling": 0.737}, "HSE06_valleys_above_conduction_edge_eV": {"Δ": [0.27, 0.26, 0.0], "X": [0.38, 0.38, 0.14], "L": [0.29, 0.27, 0.27, 0.29], "Γ": [0.93]}, "splitting_of_top_two_valence_bands_from_its_parents_under_this_strain_eV": 0.14, "small_cells_own_highest_level_above_the_valence_edge_eV": -0.0, "structure_before_relaxing": {"cell_A": [[7.99, 0.0, 0.0], [0.0, 7.99, 0.0], [0.0, 0.0, 11.011]], "symbols": ["Ge", "Ge", "Ge", "Si", "Si", "Ge", "Ge", "Ge", "Ge", "Ge", "Si", "Ge", "Si", "Si", "Si", "Ge", "Ge", "Ge", "Ge", "Ge", "Si", "Si", "Ge", "Ge", "Ge", "Si", "Si", "Ge", "Ge", "Ge", "Si", "Ge"], "positions_A": [[0.0, 0.0, 0.688], [1.998, 0.0, 2.065], [1.998, 1.998, 3.441], [0.0, 1.998, 4.817], [0.0, 0.0, 6.194], [1.998, 0.0, 7.57], [1.998, 1.998, 8.946], [0.0, 1.998, 10.323], [0.0, 3.995, 0.688], [1.998, 3.995, 2.065], [1.998, 5.993, 3.441], [0.0, 5.993, 4.817], [0.0, 3.995, 6.194], [1.998, 3.995, 7.57], [1.998, 5.993, 8.946], [0.0, 5.993, 10.323], [3.995, 0.0, 0.688], [5.993, 0.0, 2.065], [5.993, 1.998, 3.441], [3.995, 1.998, 4.817], [3.995, 0.0, 6.194], [5.993, 0.0, 7.57], [5.993, 1.998, 8.946], [3.995, 1.998, 10.323], [3.995, 3.995, 0.688], [5.993, 3.995, 2.065], [5.993, 5.993, 3.441], [3.995, 5.993, 4.817], [3.995, 3.995, 6.194], [5.993, 3.995, 7.57], [5.993, 5.993, 8.946], [3.995, 5.993, 10.323]]}, "structure_after_relaxing": {"cell_A": [[7.99, 0.0, 0.0], [0.0, 7.99, 0.0], [0.0, 0.0, 11.018]], "symbols": ["Ge", "Ge", "Ge", "Si", "Si", "Ge", "Ge", "Ge", "Ge", "Ge", "Si", "Ge", "Si", "Si", "Si", "Ge", "Ge", "Ge", "Ge", "Ge", "Si", "Si", "Ge", "Ge", "Ge", "Si", "Si", "Ge", "Ge", "Ge", "Si", "Ge"], "positions_A": [[0.004, -0.017, 0.681], [1.989, -0.03, 2.094], [1.968, 1.989, 3.489], [-0.003, 2.0, 4.881], [-0.028, 0.01, 6.192], [1.994, -0.026, 7.542], [1.993, 2.025, 8.922], [-0.005, 1.999, 10.332], [-0.031, 4.015, 0.706], [1.994, 4.023, 2.1], [1.993, 5.999, 3.468], [-0.003, 5.989, 4.826], [0.025, 3.984, 6.198], [1.967, 4.021, 7.563], [1.989, 5.968, 8.911], [-0.005, 5.992, 10.27], [3.991, -0.014, 0.687], [6.001, -0.028, 2.093], [6.024, 2.025, 3.468], [4.0, 1.974, 4.861], [4.024, -0.016, 6.212], [5.997, -0.027, 7.54], [5.996, 1.967, 8.914], [3.999, 2.003, 10.327], [4.026, 4.01, 0.712], [5.997, 4.023, 2.1], [5.998, 5.968, 3.447], [4.0, 6.016, 4.803], [3.968, 4.011, 6.219], [6.023, 4.021, 7.562], [6.0, 6.02, 8.905], [3.999, 5.988, 10.265]]}}, "superlattice_before_relaxing": {"cell_A": [[7.99, 0.0, 0.0], [0.0, 7.99, 0.0], [0.0, 0.0, 33.204]], "symbols": ["Ge", "Si", "Ge", "Si", "Ge", "Si", "Ge", "Si", "Ge", "Ge", "Si", "Ge", "Ge", "Ge", "Ge", "Ge", "Si", "Si", "Ge", "Ge", "Ge", "Ge", "Ge", "Ge", "Ge", "Ge", "Ge", "Ge", "Ge", "Ge", "Ge", "Ge", "Ge", "Si", "Ge", "Si", "Ge", "Ge", "Si", "Ge", "Si", "Si", "Ge", "Ge", "Ge", "Ge", "Ge", "Ge", "Ge", "Ge", "Ge", "Si", "Si", "Ge", "Ge", "Ge", "Ge", "Ge", "Si", "Ge", "Si", "Si", "Si", "Ge", "Ge", "Ge", "Ge", "Ge", "Si", "Si", "Ge", "Ge", "Ge", "Si", "Si", "Ge", "Ge", "Ge", "Si", "Ge", "Ge", "Ge", "Ge", "Si", "Ge", "Ge", "Si", "Ge", "Ge", "Ge", "Ge", "Ge", "Ge", "Si", "Si", "Ge"], "positions_A": [[0.004, 0.022, 0.723], [2.015, 7.973, 2.085], [1.975, 1.966, 3.469], [0.005, 1.981, 4.851], [0.032, 0.024, 6.248], [1.989, 0.009, 7.644], [1.974, 1.962, 9.047], [0.008, 1.984, 10.436], [0.01, 3.972, 0.671], [1.989, 4.015, 2.107], [1.997, 6.024, 3.442], [0.03, 6.011, 4.829], [0.005, 3.972, 6.211], [1.993, 3.986, 7.649], [1.997, 6.027, 9.016], [0.004, 6.005, 10.428], [3.992, 0.001, 0.75], [5.975, 0.007, 2.064], [6.016, 1.96, 3.475], [3.991, 1.986, 4.859], [3.964, 0.002, 6.278], [6.002, 0.005, 7.638], [6.016, 1.989, 9.069], [3.986, 1.959, 10.459], [3.986, 3.994, 0.701], [6.002, 3.986, 2.084], [5.993, 6.027, 3.445], [3.964, 6.007, 4.836], [3.99, 3.995, 6.241], [5.997, 3.99, 7.643], [5.993, 6.001, 9.039], [3.991, 6.031, 10.451], [0.004, 0.022, 11.841], [2.015, 7.973, 13.203], [1.975, 1.966, 14.586], [0.005, 1.981, 15.969], [0.01, 3.972, 11.789], [1.989, 4.015, 13.225], [1.997, 6.024, 14.56], [0.03, 6.011, 15.947], [3.992, 0.001, 11.868], [5.975, 0.007, 13.182], [6.016, 1.96, 14.593], [3.991, 1.986, 15.977], [3.986, 3.994, 11.819], [6.002, 3.986, 13.202], [5.993, 6.027, 14.563], [3.964, 6.007, 15.954], [0.004, 7.973, 17.358], [1.989, 7.961, 18.771], [1.968, 1.989, 20.166], [7.987, 2.0, 21.558], [7.962, 0.01, 22.869], [1.994, 7.964, 24.219], [1.993, 2.025, 25.598], [7.985, 1.999, 27.009], [7.959, 4.015, 17.383], [1.994, 4.023, 18.777], [1.993, 5.999, 20.145], [7.987, 5.989, 21.503], [0.025, 3.984, 22.875], [1.967, 4.021, 24.24], [1.989, 5.968, 25.588], [7.986, 5.992, 26.947], [3.991, 7.977, 17.364], [6.001, 7.962, 18.77], [6.024, 2.025, 20.145], [4.0, 1.974, 21.537], [4.024, 7.974, 22.888], [5.997, 7.963, 24.217], [5.996, 1.967, 25.591], [3.999, 2.003, 27.004], [4.026, 4.01, 17.389], [5.997, 4.023, 18.777], [5.998, 5.968, 20.124], [4.0, 6.016, 21.48], [3.968, 4.011, 22.896], [6.023, 4.021, 24.239], [6.0, 6.02, 25.581], [3.999, 5.988, 26.941], [0.004, 7.973, 28.376], [1.989, 7.961, 29.789], [1.968, 1.989, 31.184], [7.987, 2.0, 32.576], [7.959, 4.015, 28.401], [1.994, 4.023, 29.795], [1.993, 5.999, 31.163], [7.987, 5.989, 32.521], [3.991, 7.977, 28.382], [6.001, 7.962, 29.788], [6.024, 2.025, 31.163], [4.0, 1.974, 32.555], [4.026, 4.01, 28.407], [5.997, 4.023, 29.795], [5.998, 5.968, 31.142], [4.0, 6.016, 32.498]]}, "superlattice_after_relaxing": {"cell_A": [[7.99, 0.0, 0.0], [0.0, 7.99, 0.0], [0.0, 0.0, 33.204]], "symbols": ["Ge", "Si", "Ge", "Si", "Ge", "Si", "Ge", "Si", "Ge", "Ge", "Si", "Ge", "Ge", "Ge", "Ge", "Ge", "Si", "Si", "Ge", "Ge", "Ge", "Ge", "Ge", "Ge", "Ge", "Ge", "Ge", "Ge", "Ge", "Ge", "Ge", "Ge", "Ge", "Si", "Ge", "Si", "Ge", "Ge", "Si", "Ge", "Si", "Si", "Ge", "Ge", "Ge", "Ge", "Ge", "Ge", "Ge", "Ge", "Ge", "Si", "Si", "Ge", "Ge", "Ge", "Ge", "Ge", "Si", "Ge", "Si", "Si", "Si", "Ge", "Ge", "Ge", "Ge", "Ge", "Si", "Si", "Ge", "Ge", "Ge", "Si", "Si", "Ge", "Ge", "Ge", "Si", "Ge", "Ge", "Ge", "Ge", "Si", "Ge", "Ge", "Si", "Ge", "Ge", "Ge", "Ge", "Ge", "Ge", "Si", "Si", "Ge"], "positions_A": [[-0.002, 0.014, 0.714], [2.014, 7.968, 2.076], [1.973, 1.964, 3.463], [0.007, 1.979, 4.852], [0.033, 0.026, 6.253], [1.989, 0.009, 7.649], [1.973, 1.96, 9.05], [0.011, 1.982, 10.441], [0.003, 3.98, 0.68], [1.988, 4.021, 2.11], [1.997, 6.028, 3.444], [0.033, 6.014, 4.834], [0.006, 3.972, 6.212], [1.993, 3.985, 7.653], [1.997, 6.029, 9.02], [0.007, 6.008, 10.436], [3.997, -0.007, 0.749], [5.976, 0.003, 2.066], [6.018, 1.957, 3.477], [3.989, 1.984, 4.858], [3.963, 0.004, 6.282], [6.002, 0.006, 7.643], [6.016, 1.988, 9.077], [3.984, 1.957, 10.463], [3.994, 4.001, 0.718], [6.004, 3.992, 2.101], [5.994, 6.032, 3.457], [3.962, 6.009, 4.841], [3.99, 3.995, 6.244], [5.998, 3.989, 7.647], [5.993, 6.002, 9.046], [3.988, 6.034, 10.459], [0.007, 0.026, 11.852], [2.018, 7.976, 13.222], [1.977, 1.972, 14.612], [-0.005, 1.991, 15.981], [0.014, 3.97, 11.792], [1.991, 4.012, 13.234], [1.999, 6.02, 14.568], [0.022, 6.002, 15.937], [3.989, 0.003, 11.878], [5.974, 0.011, 13.187], [6.014, 1.967, 14.596], [4.001, 1.996, 16.0], [3.983, 3.992, 11.82], [6.001, 3.983, 13.194], [5.991, 6.022, 14.551], [3.973, 5.998, 15.954], [0.0, 8.007, 17.342], [1.98, 7.971, 18.773], [1.964, 1.989, 20.178], [7.984, 2.002, 21.563], [7.96, 0.008, 22.865], [1.993, 7.962, 24.211], [1.992, 2.026, 25.592], [7.985, 1.999, 27.008], [7.968, 3.981, 17.348], [1.985, 4.012, 18.778], [1.984, 5.999, 20.134], [7.987, 5.986, 21.501], [0.024, 3.985, 22.874], [1.966, 4.023, 24.235], [1.987, 5.966, 25.582], [7.985, 5.991, 26.944], [3.995, 7.982, 17.389], [6.01, 7.966, 18.775], [6.027, 2.03, 20.144], [4.003, 1.975, 21.538], [4.025, 7.97, 22.88], [5.997, 7.96, 24.211], [5.996, 1.966, 25.584], [3.999, 2.004, 26.994], [4.017, 4.006, 17.395], [6.006, 4.019, 18.758], [6.008, 5.962, 20.112], [4.0, 6.014, 21.463], [3.968, 4.014, 22.891], [6.023, 4.023, 24.236], [6.001, 6.02, 25.577], [3.999, 5.986, 26.931], [0.006, 7.97, 28.376], [1.998, 7.957, 29.784], [1.976, 1.99, 31.172], [7.991, 1.992, 32.537], [7.956, 4.016, 28.406], [2.002, 4.026, 29.789], [2.006, 5.998, 31.165], [7.985, 5.998, 32.487], [3.989, 7.975, 28.366], [5.992, 7.961, 29.774], [6.014, 2.014, 31.158], [3.995, 1.966, 32.566], [4.029, 4.011, 28.397], [5.988, 4.024, 29.801], [5.984, 5.978, 31.139], [4.002, 6.024, 32.528]]}, "run_times": ["r²SCAN+rVV10 relaxation of a strained layer in VASP, 2 runs (32 atoms): 1,752 to 1,941 s each on 16 vCPUs (AMD EPYC).", "r²SCAN and HSE06 levels of a strained layer in VASP, 2 runs (32 atoms): 2,188 to 2,561 s each on 16 vCPUs (AMD EPYC).", "r²SCAN levels of a strained layer, without and with spin–orbit coupling, in VASP, 2 runs (32 atoms): 534 to 954 s each on 16 vCPUs (AMD EPYC).", "r²SCAN relaxation of the superlattice in VASP (96 atoms): 1,425 s on 60 vCPUs (AMD EPYC)."]}